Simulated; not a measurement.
{"formula": "SrSeO3", "space_group": "Pnma", "property": "refractive index and optical absorption", "method": {"name": "r²SCAN by independent particles, moved to HSE06's gap, without excitons, local fields, phonons or spin–orbit coupling", "program": "dft", "known_error": "In our tests on 54 crystals with direct gaps over 1.2 eV, it missed the refractive index measured below the gap by 3% on average, while Abbe numbers were about a quarter too high, and absorption near the edge was often only half the measured."}, "notes": ["Coordinates of k are in the reciprocal axes of the conventional cell.", "The remaining notes are on the crystal's structure and ground state.", "The gap in r²SCAN is typically 20 to 30% too narrow, by our tests."], "structure": {"cell": {"a": 12.519, "b": 5.475, "c": 4.467}, "sites": [["Sr", "4c", 0.1498, 0.25, 0.0279], ["Se", "4c", 0.421, 0.25, 0.9983], ["O", "4c", 0.4452, 0.25, 0.6241], ["O", "8d", 0.1647, 0.5103, 0.5331]], "relaxed_in": "r²SCAN", "starting_structure": "a calculated one from the Materials Project"}, "values": {"refractive_index_at_long_wavelengths": 1.83, "electronic_permittivity": 3.36, "refractive_index_at_589_nm": 1.86, "refractive_index_at_589_nm_by_polarisation": {"along a": 1.82, "along b": 1.89, "along c": 1.88}, "birefringence_at_long_wavelengths": 0.071, "birefringence_at_589_nm": 0.077, "abbe_number": 39, "onset_of_direct_absorption_at_1_per_μm_eV": 5.41, "onset_above_band_gap_eV": 0.1, "onset_of_direct_absorption_at_10_per_μm_eV": 5.49, "direct_absorption_at_589_nm_per_μm": 0, "efficiency_of_an_ideal_solar_cell_0.5_μm_thick_by_direct_absorption_percent": 0.0}, "ground_state": {"method": "r²SCAN", "program": "dft", "energy_above_hull_meV_per_atom": 0, "magnetic_order": "none"}, "notes_on_the_results": {"notes": ["Every transition is moved up by 0.93 eV, which makes the least direct gap 5.41 eV, as in HSE06. The band gap in HSE06 is 5.32 eV, and without phonons nothing is absorbed between the two.", "The transition across r²SCAN's least direct gap, at a point near k = (0, 0.22, 0.48), is weak: its Kane energy 2|p|²/m is 0.32 eV, as a mean over polarisations (0.22 along a, 0.00 along b and 0.73 along c). Several states lie at each end, and the Kane energy is summed over those at one end. The first transition at that point whose mean Kane energy is 1 eV or more lies 0.10 eV higher. But absorption is strong just above that gap, so the transition across the least direct gap doesn't describe the edge.", "The polarisations' onsets lie close together: their spread, from where one reaches 1 per μm to where all do, is 0.03 eV.", "Up to 12 eV, the mean ε₂, smoothed, has peaks of 3.1 at 6.5 eV, 3.2 at 7.8 eV, 3.1 at 8.7 eV and 4.8 at 11.0 eV.", "The onsets share the error of HSE06's gap. In our tests on crystals other than halides to which it gave 4 to 6 eV, HSE06 missed 14 measured band gaps by 0.4 eV on average, nearly always too narrow, and 28 edges of absorption by as much, either way."]}, "run_times": {"this_property": ["HSE06 single point with band energies (20 atoms, 18 k-points, bands at 3 k-points): 16 s on 16 vCPUs (AMD EPYC).", "r²SCAN single point with independent-particle optics, 2 runs (20 atoms, 60 k-points): 25 s (1 k-point for the optics, 57 empty bands) and 7.0 min (84 empty bands) on 4 vCPUs (AMD EPYC).", "Together these used 34 vCPU-minutes."]}}